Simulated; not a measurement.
{"material": "amorphous SiO₂/largely crystalline HfO₂ with an oxide layer of 75% W and 25% Mo", "family": "dipole layers between amorphous silica and largely crystalline hafnia", "design": {"dopant": "W", "codopant": "Mo", "share": 25}, "added_cations_1e14_per_cm2": {"Mo": 1.81, "W": 5.44}, "method": "Learned potentials made this structure. NEP89 quenched the two films, and PET-MAD relaxed them, and then, with every mass set to 25 u, melted the middle of the stack at 5000 K, held it at 3200 K for 4.5 ps, cooled it to 1400 K in 9 ps and then to 100 K, and relaxed it. r²SCAN at 500 eV (PAW, Γ point, dipole correction) then relaxed it for up to 12 steps, towards 0.12 eV/Å. Atoms tagged 0 stayed where the potentials put them, and those tagged 2 moved as one body. The undoped stacks' and crystalline oxides' values were calculated beforehand in the DFT code, with the same PAW files. A threshold shift is the vacuum step of a blank, which is the same stack with a layer of HfO₂, less this stack's.", "check_against_measurements": "This method missed its check: for six elements, differences between mean shifts were 0.32 V off, where 0.25 was allowed and predicting no change gives 0.44. That supports a large change's direction, and not its size. The other quantities are unchecked. No measured shift was compared for Mo. No measured shift was compared for W.", "limits": "There is no silicon channel, gate metal or fixed charge, and the layer was put at the interface by hand. The potentials have no explicit long-range electrostatics. PET-MAD's energies favour large dipoles more than r²SCAN's do, so it probably exaggerates differences between layers. The slab's free faces can set its gap. The melt's height is fixed by an assumed volume for each oxide, which the added thickness mostly repeats.", "note": "This is one small glass. Its step scatters from glass to glass by 0.6 to 1.2 V, depending on the layer, so only the mean of many is a prediction. A state's shares are as the DFT code divides it among the atoms, and another division would give other shares.", "zero_of_the_shifts": "The blank only adds HfO₂ to HfO₂, which should shift nothing, yet its vacuum step lies 0.26 ± 0.05 V from that of the stack with no layer, for an unknown cause. So the zero of these shifts is unsure by about that much, and those from the blank were mostly more negative than the measured ones. This layer's mean shift is negative from the blank and positive from the stack with no layer, so the calculation doesn't show which way it moves a threshold.", "threshold_shift_of_all_cells_V": {"mean": -0.197, "standard_error": 0.074, "cells": 125, "mean_from_the_stack_with_no_layer": 0.069}, "r2SCAN": {"vacuum_step_hafnia_less_silica_eV": -1.183, "slab_gap_eV": 2.864, "highest_filled_state_shares": {"O": 0.95, "Si": 0.0, "Hf": 0.04, "W": 0.01, "Mo": 0.0}, "lowest_empty_state_shares": {"O": 0.4, "Si": 0.02, "Hf": 0.0, "W": 0.05, "Mo": 0.53}, "threshold_shift_V": -0.41, "largest_force_left_eV_per_angstrom": 0.097, "dopants": {"Mo": {"effective_coordination_number": 3.65, "oxygen_bond_angstrom": 1.772, "share_of_its_oxygens_on_Si": 0.5, "share_of_its_oxygens_on_Hf": 0.0}, "W": {"effective_coordination_number": 4.32, "oxygen_bond_angstrom": 1.826, "share_of_its_oxygens_on_Si": 0.04, "share_of_its_oxygens_on_Hf": 0.74}}, "Si_O_Si_bridges": 45, "oxygens_on_one_Si": 6, "O_O_bonds": 0}, "structure_from_the_learned_potentials": {"cell_angstrom": [10.5, 10.5, 31.0], "elements": "O O O Si O O Si O O Si Si Si O O Si Si O Si O Si O Si Si Si O O Si O Si O O O Si Si O O Si O O Si O O Si O O O O O O O O O O Si O Si Si O O Si O O O O O O O O Si O O O O O O O Hf Hf Hf Hf Hf Hf O Hf O Hf O O O O Hf O Hf O O O Hf O O Hf O O O O O O Hf Hf O O O O Hf Hf O O O O O O O O O O Hf O O O O O Hf Hf Hf Hf O Hf O Hf O O O O O Hf O O O O O O W W O O O O O O W W O W O Mo O O O O O O O O W O Mo O", "tags": "10010000100000111011110111110010001010000100001011110011000110000111010121122221211111121222112222112211111121212121211121222121221122221212122111111111111111111111111111111111", "positions_angstrom": [[1.074, 0.165, 12.773], [1.394, 6.51, 7.541], [8.62, 4.161, 5.284], [9.487, 7.119, 13.213], [8.257, 10.079, 8.823], [5.277, 7.773, 5.755], [3.845, 8.242, 6.323], [9.301, 0.424, 6.722], [4.939, 8.337, 10.333], [4.896, 7.31, 9.034], [1.675, 0.043, 8.909], [8.517, 4.153, 8.412], [9.757, 8.275, 7.455], [2.667, 0.768, 7.872], [8.189, 9.606, 10.361], [6.867, 1.741, 11.112], [5.537, 2.185, 12.036], [6.628, 7.547, 6.609], [4.604, 5.86, 9.746], [2.456, 0.133, 11.974], [3.983, 2.16, 9.957], [6.664, 8.192, 14.247], [4.367, 3.67, 6.326], [4.498, 8.241, 11.925], [9.551, 10.013, 11.146], [10.067, 6.284, 14.418], [9.008, 6.597, 10.324], [9.342, 6.252, 11.858], [2.022, 5.938, 6.158], [6.277, 7.185, 8.176], [8.041, 7.965, 10.376], [3.202, 4.806, 6.192], [3.911, 0.792, 6.862], [8.727, 9.536, 7.373], [6.543, 2.399, 9.648], [3.847, 7.892, 7.927], [10.185, 9.91, 12.631], [3.892, 2.138, 5.904], [4.679, 3.568, 7.916], [0.535, 7.675, 8.262], [0.061, 2.708, 6.452], [7.944, 2.601, 11.905], [7.195, 4.681, 5.954], [7.486, 8.92, 6.542], [1.434, 8.998, 8.505], [0.747, 5.16, 5.442], [9.15, 0.157, 13.674], [3.81, 9.864, 6.081], [10.403, 7.037, 9.61], [7.052, 0.113, 11.025], [8.065, 7.799, 13.585], [3.072, 1.579, 12.363], [7.202, 4.192, 7.492], [10.064, 4.243, 6.103], [5.677, 8.457, 13.003], [4.622, 5.422, 11.33], [5.148, 2.332, 8.844], [7.341, 6.294, 5.893], [0.371, 0.977, 8.708], [4.022, 2.539, 11.519], [2.183, 0.08, 10.402], [2.702, 7.331, 5.569], [9.688, 4.899, 7.555], [8.979, 2.593, 8.528], [5.714, 4.137, 5.476], [4.02, 6.694, 12.135], [3.708, 4.117, 11.666], [8.388, 5.215, 9.672], [9.943, 1.676, 7.577], [5.913, 4.497, 14.483], [5.21, 1.019, 7.858], [3.4, 9.365, 12.288], [10.006, 0.804, 25.716], [7.865, 5.253, 16.286], [9.867, 1.944, 21.374], [1.256, 3.197, 23.7], [3.009, 4.614, 24.182], [1.256, 1.952, 25.288], [8.262, 7.196, 25.291], [9.962, 5.767, 20.42], [6.508, 4.616, 24.181], [8.314, 3.191, 21.641], [9.938, 7.632, 17.038], [8.263, 8.392, 21.561], [8.493, 1.134, 16.305], [4.031, 3.348, 18.223], [6.445, 4.398, 22.04], [8.268, 8.446, 23.709], [0.68, 9.817, 15.959], [1.258, 5.725, 23.901], [10.009, 9.861, 24.194], [1.26, 8.446, 23.708], [1.235, 2.859, 21.544], [9.91, 7.181, 21.906], [10.012, 8.493, 25.671], [3.008, 8.495, 25.664], [8.258, 1.95, 25.286], [3.006, 3.247, 25.657], [4.043, 1.27, 18.151], [6.566, 5.823, 20.323], [10.007, 3.246, 25.662], [4.757, 0.476, 23.898], [1.011, 4.114, 20.002], [6.564, 7.227, 21.77], [6.48, 9.707, 22.112], [1.492, 6.595, 20.673], [4.823, 8.538, 21.458], [2.996, 5.402, 20.308], [4.759, 5.729, 23.893], [0.484, 8.926, 19.772], [6.505, 3.246, 25.652], [3.043, 4.189, 22.032], [3.006, 9.863, 24.19], [9.819, 5.756, 16.266], [3.012, 6.052, 25.71], [4.698, 0.9, 20.831], [8.26, 0.473, 23.902], [10.065, 4.415, 22.065], [3.141, 2.639, 20.141], [2.98, 9.159, 22.141], [3.007, 0.806, 25.713], [1.61, 0.916, 20.902], [1.255, 0.474, 23.903], [4.755, 3.202, 23.698], [6.507, 9.864, 24.19], [6.782, 1.91, 21.416], [6.509, 6.052, 25.709], [4.464, 6.694, 20.633], [8.263, 3.197, 23.7], [8.26, 5.726, 23.898], [10.222, 0.315, 19.994], [4.888, 2.913, 21.51], [4.756, 1.952, 25.282], [4.761, 7.199, 25.288], [10.008, 6.051, 25.714], [10.009, 4.612, 24.186], [6.289, 7.153, 15.398], [1.259, 7.198, 25.292], [1.548, 0.25, 18.435], [6.51, 8.494, 25.662], [10.242, 5.309, 18.35], [4.759, 8.451, 23.706], [6.505, 0.806, 25.71], [1.122, 8.391, 21.594], [6.14, 4.998, 11.813], [5.483, 3.879, 16.963], [5.883, 9.204, 19.722], [6.822, 9.664, 15.015], [5.135, 4.122, 19.887], [1.405, 5.533, 16.202], [6.508, 0.343, 20.16], [2.996, 0.593, 19.473], [2.497, 7.737, 14.917], [8.307, 7.005, 19.991], [10.076, 9.722, 22.048], [6.217, 6.136, 18.205], [6.67, 1.255, 18.725], [10.084, 3.643, 16.461], [0.411, 3.51, 18.034], [0.384, 9.132, 17.488], [9.554, 10.159, 18.123], [2.62, 6.828, 16.348], [8.238, 4.512, 20.166], [6.91, 3.873, 13.168], [2.051, 2.988, 17.57], [8.378, 4.501, 13.618], [2.098, 8.009, 17.651], [8.277, 10.206, 20.389], [10.098, 2.155, 18.81], [10.464, 8.376, 12.951], [6.949, 2.077, 14.292], [3.46, 9.426, 19.764], [6.108, 5.56, 16.522], [3.14, 5.149, 18.404], [7.853, 0.683, 14.842], [4.262, 6.087, 16.227]]}, "structure_after_r2SCAN": {"cell_angstrom": [10.5, 10.5, 31.0], "elements": "O O O Si O O Si O O Si Si Si O O Si Si O Si O Si O Si Si Si O O Si O Si O O O Si Si O O Si O O Si O O Si O O O O O O O O O O Si O Si Si O O Si O O O O O O O O Si O O O O O O O Hf Hf Hf Hf Hf Hf O Hf O Hf O O O O Hf O Hf O O O Hf O O Hf O O O O O O Hf Hf O O O O Hf Hf O O O O O O O O O O Hf O O O O O Hf Hf Hf Hf O Hf O Hf O O O O O Hf O O O O O O W W O O O O O O W W O W O Mo O O O O O O O O W O Mo O", "tags": "10010000100000111011110111110010001010000100001011110011000110000111010121122221211111121222112222112211111121212121211121222121221122221212122111111111111111111111111111111111", "positions_angstrom": [[1.098, 0.086, 12.786], [1.394, 6.51, 7.541], [8.62, 4.161, 5.284], [9.504, 7.034, 13.222], [8.257, 10.079, 8.823], [5.277, 7.773, 5.755], [3.845, 8.242, 6.323], [9.301, 0.424, 6.722], [4.956, 8.321, 10.342], [4.896, 7.31, 9.034], [1.675, 0.043, 8.909], [8.517, 4.153, 8.412], [9.757, 8.275, 7.455], [2.667, 0.768, 7.872], [8.214, 9.581, 10.358], [6.872, 1.702, 11.092], [5.55, 2.144, 12.025], [6.628, 7.547, 6.609], [4.627, 5.848, 9.741], [2.474, 0.101, 11.975], [3.99, 2.139, 9.956], [6.677, 8.032, 14.281], [4.367, 3.67, 6.326], [4.522, 8.2, 11.94], [9.59, 9.961, 11.132], [10.06, 6.167, 14.416], [9.016, 6.576, 10.328], [9.339, 6.184, 11.854], [2.022, 5.938, 6.158], [6.277, 7.185, 8.176], [8.053, 7.944, 10.379], [3.202, 4.806, 6.192], [3.911, 0.792, 6.862], [8.727, 9.536, 7.373], [6.547, 2.382, 9.642], [3.847, 7.892, 7.927], [10.21, 9.825, 12.627], [3.892, 2.138, 5.904], [4.679, 3.568, 7.916], [0.535, 7.675, 8.262], [0.061, 2.708, 6.452], [7.956, 2.575, 11.867], [7.195, 4.681, 5.954], [7.486, 8.92, 6.542], [1.434, 8.998, 8.505], [0.747, 5.16, 5.442], [9.147, 0.05, 13.648], [3.81, 9.864, 6.081], [10.409, 7.024, 9.609], [7.075, 0.082, 11.03], [8.084, 7.714, 13.589], [3.077, 1.554, 12.363], [7.202, 4.192, 7.492], [10.064, 4.243, 6.103], [5.69, 8.349, 13.038], [4.649, 5.398, 11.324], [5.148, 2.332, 8.844], [7.341, 6.294, 5.893], [0.371, 0.977, 8.708], [4.03, 2.511, 11.519], [2.183, 0.064, 10.405], [2.702, 7.331, 5.569], [9.688, 4.899, 7.555], [8.979, 2.593, 8.528], [5.714, 4.137, 5.476], [4.019, 6.659, 12.116], [3.738, 4.09, 11.658], [8.381, 5.207, 9.666], [9.943, 1.676, 7.577], [5.864, 4.326, 14.448], [5.21, 1.019, 7.858], [3.45, 9.357, 12.283], [9.96, 0.226, 25.643], [7.837, 4.934, 16.277], [9.811, 1.423, 21.283], [1.211, 2.619, 23.627], [2.964, 4.036, 24.108], [1.211, 1.373, 25.214], [8.217, 6.618, 25.218], [9.923, 5.251, 20.34], [6.463, 4.037, 24.107], [8.26, 2.665, 21.565], [9.857, 7.171, 17.054], [8.222, 7.858, 21.489], [8.512, 0.974, 16.295], [4.018, 2.87, 18.11], [6.398, 3.842, 21.963], [8.222, 7.867, 23.635], [0.414, 9.374, 15.797], [1.213, 5.146, 23.827], [9.964, 9.282, 24.121], [1.214, 7.868, 23.634], [1.185, 2.341, 21.464], [9.881, 6.65, 21.826], [9.967, 7.914, 25.597], [2.962, 7.916, 25.591], [8.212, 1.371, 25.213], [2.96, 2.669, 25.583], [3.982, 0.774, 18.048], [6.53, 5.298, 20.249], [9.961, 2.667, 25.588], [4.712, -0.102, 23.824], [0.964, 3.597, 19.92], [6.52, 6.683, 21.706], [6.417, 9.159, 22.034], [1.453, 6.092, 20.568], [4.778, 7.978, 21.394], [2.94, 4.87, 20.233], [4.714, 5.15, 23.82], [0.407, 8.451, 19.686], [6.46, 2.668, 25.578], [2.992, 3.647, 21.958], [2.96, 9.284, 24.117], [9.822, 5.34, 16.165], [2.967, 5.474, 25.636], [4.647, 0.384, 20.719], [8.214, -0.106, 23.828], [10.028, 3.873, 21.988], [3.1, 2.129, 20.055], [2.938, 8.615, 22.056], [2.962, 0.228, 25.639], [1.554, 0.405, 20.803], [1.21, -0.104, 23.83], [4.71, 2.624, 23.624], [6.462, 9.285, 24.116], [6.751, 1.378, 21.282], [6.464, 5.474, 25.635], [4.414, 6.15, 20.57], [8.218, 2.619, 23.626], [8.215, 5.147, 23.824], [10.134, -0.178, 19.917], [4.842, 2.373, 21.416], [4.711, 1.374, 25.208], [4.715, 6.62, 25.214], [9.963, 5.472, 25.64], [9.964, 4.034, 24.112], [6.326, 6.914, 15.37], [1.214, 6.619, 25.219], [1.454, -0.215, 18.303], [6.465, 7.916, 25.588], [10.241, 4.841, 18.255], [4.713, 7.872, 23.632], [6.46, 0.227, 25.637], [1.076, 7.877, 21.493], [6.166, 4.966, 11.828], [5.388, 3.586, 16.836], [5.803, 8.654, 19.65], [6.825, 9.502, 15.057], [5.122, 3.57, 19.784], [1.42, 5.23, 16.055], [6.439, -0.206, 20.062], [2.912, 0.099, 19.351], [2.504, 7.41, 14.651], [8.266, 6.486, 19.932], [10.024, 9.183, 21.98], [6.18, 5.738, 18.18], [6.621, 0.663, 18.604], [10.122, 3.244, 16.331], [0.38, 3.038, 17.942], [0.257, 8.723, 17.368], [9.437, 9.729, 18.051], [2.581, 6.581, 16.133], [8.204, 3.993, 20.092], [6.927, 3.78, 13.144], [2.01, 2.476, 17.496], [8.376, 4.378, 13.691], [2.038, 7.74, 17.429], [8.212, 9.674, 20.332], [10.034, 1.691, 18.701], [10.481, 8.286, 12.928], [6.992, 1.935, 14.245], [3.365, 8.938, 19.643], [6.074, 5.267, 16.461], [3.097, 4.61, 18.344], [7.851, 0.523, 14.841], [4.258, 5.947, 16.277]]}, "run_times": ["melt and quench of 2 cells with the learned potential PET-MAD, 64 runs (176 atoms): 2,081 to 5,469 s each on 4 vCPUs (AMD EPYC, Intel Xeon).", "r²SCAN relaxation, 127 runs (176 atoms): 154 to 815 s each on 16 vCPUs (AMD EPYC, Intel Xeon).", "HSE06 single point, 4 runs (176 atoms): 682 to 804 s each on 16 vCPUs (AMD EPYC, Intel Xeon)."]}